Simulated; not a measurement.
{"formula": "BaTeO4", "space_group": "P2_1/c", "property": "relaxed structure and formation energy", "method": {"name": "r²SCAN", "program": "our DFT code", "known_error": "On oxides and halides in our tests, it missed measured formation enthalpies by 0.07 eV per atom and volumes by 1% on average. Its competing phases and elements may have used any of our builds. Put on one zero, their energies agreed within 0.13 meV per atom in nine of ten, but about one magnetic run in fifty ended in another state."}, "notes": ["A learned potential took the relaxation's first steps, and DFT finished it. No distortion of lower symmetry was looked for, except any that an order of spins or orbitals brings, so the crystal may be unstable against one.", "The values with spin–orbit coupling rest on a further run, with no atom moved. All the others leave it out. In our tests on six compounds, our DFT code and VASP differed by 0.01 eV per atom on average in the coupling's effect on the formation energy.", "The hull is built from a list of measured and predicted phases of these elements, in the same method. Most of those were relaxed by a learned potential and then loosely by DFT, which in a few left the potential's cell as it was.", "A label such as O1 counts that element's sites, in the structure's order.", "The formation energy is relative to bcc Ba, trigonal Te and O₂ molecules.", "The gap in r²SCAN is typically 20 to 30% too narrow, by our tests."], "structure": {"cell": {"a": 5.957, "b": 5.045, "c": 14.485, "beta": 110.81}, "sites": [["Ba", "4e", 0.1523, 0.1885, 0.1619], ["Te", "4e", 0.4163, 0.2492, 0.4329], ["O", "4e", 0.1089, 0.1438, 0.3529], ["O", "4e", 0.286, 0.5687, 0.4744], ["O", "4e", 0.3912, 0.0746, 0.5537], ["O", "4e", 0.4911, 0.1303, 0.827]], "relaxed_in": "r²SCAN", "before_relaxation": {"source": "a measured one from the Crystallography Open Database", "space_group": "P2_1/c", "cell": {"a": 5.908, "b": 5.019, "c": 14.512, "beta": 111.28}, "sites": [["Ba", "4e", 0.1529, 0.1886, 0.1611], ["Te", "4e", 0.4181, 0.2488, 0.4328], ["O", "4e", 0.103, 0.142, 0.354], ["O", "4e", 0.285, 0.564, 0.474], ["O", "4e", 0.3919, 0.078, 0.5529], ["O", "4e", 0.4975, 0.129, 0.8275]]}}, "values": {"formation_energy_eV_per_atom": -1.95, "energy_above_hull_meV_per_atom": 0, "cohesive_energy_eV_per_atom": 4.56, "band_gap_eV": 3.1, "gap_is_direct": true, "least_direct_gap_eV": 3.1, "density_g_per_cm3": 5.37, "volume_Å3_per_atom": 16.95, "magnetic_order": "none", "formation_energy_with_spin_orbit_eV_per_atom": -1.938, "band_gap_with_spin_orbit_eV": 3.11, "least_direct_gap_with_spin_orbit_eV": 3.11, "dimensions_of_bonding": 3, "is_polar": false, "nearest_neighbours_Å": {"Te–O": 1.85, "Ba–O": 2.62}, "neighbours": {"Ba": "8 O at 2.62 to 3.35 Å [2 more O at 4.01 to 4.10 Å]", "Te": "6 O at 1.85 to 2.02 Å [TeO₆ octahedron, angles 77 to 104°]", "O1": "1 Te at 1.86 Å and 3 Ba (1 at 2.74, 1 at 2.88 and 1 at 3.13 Å)", "O2": "2 Te at 1.97 and 2.02 Å (103° apart) and 2 Ba at 2.72 and 3.35 Å", "O3": "2 Te at 1.97 and 2.01 Å (103° apart) and 1 Ba at 2.74 Å", "O4": "1 Te at 1.85 Å and 2 Ba at 2.62 and 2.68 Å"}, "shortest_distances_of_other_pairs_Å": {"Ba–Te": 3.69}, "lowest_mixture_of_other_formulas": [{"formula": "Ba3Te2O9", "space_group": "P6_3/mmc", "share_of_atoms": 0.583, "formation_energy_eV_per_atom": -2.157, "structure_is_from": "the Materials Project"}, {"formula": "BaTe2O7", "space_group": "P2/c", "share_of_atoms": 0.417, "formation_energy_eV_per_atom": -1.552, "structure_is_from": "our own calculations"}], "energy_above_that_mixture_meV_per_atom": -45}, "measured": ["Measured at 295 K: a = 5.908 Å, b = 5.019 Å, c = 14.512 Å and β = 111.28° (Weil et al., Journal of Solid State Chemistry, 2016; COD 1543547). The relaxed volume is 1.5% larger. In the measured cell, the relaxed fractional coordinates put every atom within 0.05 Å of its measured place.", "Measured: volume 16.71 Å³/atom (295 K, diffraction)."], "notes_on_the_results": {"notes": ["Through its 8 O, Ba shares edges with 3 Ba and 4 Te, and corners with 4 Ba and 3 Te. Through its 6 O, Te shares edges with 4 Ba and 2 Te, and corners with 3 Ba.", "Another structure of this formula, one from the Materials Project in space group Pbcn, lies 2 meV per atom above the crystal, which counts as a tie, and its volume is about 2% larger.", "No moments survive from a start with parallel spins.", "The band gap is direct, at Γ."]}, "run_times": {"relaxation_and_ground_state": ["Our DFT code, r²SCAN single point, 2 runs (24 atoms): 11 s (18 k-points) and 26 s (24 k-points, spin-polarised) on 4 vCPUs (AMD EPYC).", "Our DFT code, r²SCAN single point (24 atoms, 100 k-points): 13 s on 16 vCPUs (AMD EPYC).", "Our DFT code, r²SCAN relaxation (24 atoms, 24 k-points, 6 steps): 13 s on 16 vCPUs (AMD EPYC).", "Our DFT code, r²SCAN single point with band energies (24 atoms, 24 k-points, bands at 46 k-points): 11 s on 16 vCPUs (AMD EPYC).", "Our DFT code, r²SCAN single point with band energies (24 atoms, 24 k-points, bands at 5 k-points): 12 s on 4 vCPUs (AMD EPYC).", "Our DFT code, r²SCAN+SOC single point with band energies (24 atoms, 18 k-points, bands at 11 k-points): 16 s on 16 vCPUs (AMD EPYC).", "Together these used 17 vCPU-minutes."]}}